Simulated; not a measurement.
{"formula": "Sm2CoPdO6", "space_group": "P2_1/c", "property": "Bader charges", "method": {"name": "r²SCAN+U (U = 2.3 eV on Co), with Bader's analysis of the density", "program": "our DFT code", "known_error": "In our tests on ten compounds of lanthanides with 4f in the core, our DFT code's charge on the lanthanide was 0.03 to 0.08 e higher than VASP's, and no other element's differed by more."}, "notes": ["A Bader charge is not an oxidation state: in a salt it's usually smaller, and in an alloy it also counts how the atoms share the space.", "Our own script averages the atoms' charges, and gives any maximum of the density on a bond between two like atoms of a non-metal or metalloid to those atoms.", "The remaining notes are on the crystal's structure and ground state.", "Sm is calculated as trivalent, with its 4f electrons held in the core, so their moment and levels are left out. Its PAW file is pslibrary's, regenerated with an added f projector that was set by agreement with VASP.", "Sm's empty 4f level may really lie below the conduction band, and narrow the gap.", "In our tests on oxides, the gap in r²SCAN with a U missed measured ones by 0.5 eV on average, and was about as often too wide as too narrow.", "r²SCAN+U can choose the wrong magnetic order, or give one to a crystal that really has none."], "values": {"mean_charges_e": {"Sm": 2.21, "Co": 1.43, "Pd": 1.39, "O": -1.21}, "mean_basin_volumes_Å3": {"Sm": 14.6, "Co": 8.4, "Pd": 10.8, "O": 11.7}}, "structure": {"cell": {"a": 5.357, "b": 5.751, "c": 9.374, "beta": 124.85}, "sites": [["Sm", "4e", 0.229, 0.0712, 0.7501], ["Co", "2a", 0, 0, 0], ["Pd", "2d", 0.5, 0, 0.5], ["O", "4e", 0.1415, 0.1932, 0.4479], ["O", "4e", 0.2572, 0.702, 0.4454], ["O", "4e", 0.3559, 0.0348, 0.2504]], "relaxed_in": "r²SCAN+U (U = 2.3 eV on Co)", "starting_structure": "a calculated one from the Alexandria database"}, "ground_state": {"method": "r²SCAN+U", "program": "our DFT code", "energy_above_hull_meV_per_atom": 0, "magnetic_order_without_4f_moments": "antiferromagnetic"}, "run_times": {"this_property": ["Our DFT code, r²SCAN+U single point with Bader charges (40 atoms, 96 k-points, spin-polarised): 1.8 min on 16 vCPUs (AMD EPYC)."]}}